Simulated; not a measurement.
{"formula": "CaAg2GeF8", "space_group": "P2/m", "property": "band gap under pressure", "method": {"name": "r²SCAN, from cells of slightly less and more volume with the shape and atoms relaxed, at 0 K", "program": "dft", "known_error": "In our tests of r²SCAN on nine mostly stiff crystals without moments, the gap's dE/d ln V was on average 1.0 eV from the measured one and its dE/dP 7 meV per GPa, though a soft crystal's error per GPa can be many times that."}, "notes": ["The remaining notes are on the crystal's structure and ground state.", "r²SCAN puts Cu's and Ag's filled d levels too high, so such a compound's gap is typically 1 to 2 eV too narrow, and can close."], "caution": "Some of these results are doubtful; see the notes after them.", "structure": {"cell": {"a": 4.639, "b": 6.728, "c": 5.682, "beta": 93.51}, "sites": [["Ag", "2i", 0, 0.2645, 0], ["Ca", "1g", 0.5, 0, 0.5], ["Ge", "1h", 0.5, 0.5, 0.5], ["F", "2m", 0.119, 0, 0.2562], ["F", "2n", 0.1779, 0.5, 0.312], ["F", "4o", 0.3626, 0.3023, 0.6807]], "relaxed_in": "r²SCAN", "starting_structure": "a calculated one from the Alexandria database"}, "values": {"gap_slope_with_pressure_meV_per_GPa": -10.8, "gap_slope_with_log_volume_eV": 0.26, "least_direct_gap_slope_with_log_volume_eV": 0.43, "hydrostatic_bulk_modulus_GPa": 23.8}, "ground_state": {"method": "r²SCAN", "program": "dft", "energy_above_hull_meV_per_atom": 81, "band_gap_eV": 2.17, "magnetic_order": "none"}, "notes_on_the_results": {"notes": ["With 2% less and more volume (steps of 0.02 in ln V), and the shape and atoms relaxed, the pressure changes by +0.52 and −0.44 GPa, which is a bulk modulus of 23.8 GPa. Each 1% of volume changes a by 1.02%, b by −0.04% and c by −0.01%, and the angles too.", "The r²SCAN gap changes by −3 meV when squeezed and by +7 meV when stretched, so dE/d ln V is 0.26 eV and dE/dP is −10.8 meV per GPa. The two sides differ, so that slope is rough.", "The least direct gap changes by −7 meV when squeezed and by +10 meV when stretched, so its dE/d ln V is 0.43 eV and its dE/dP is −18.2 meV per GPa.", "A slope of under 1 eV in the volume is within the method's error, so even its sign is unsure."]}, "run_times": {"this_property": ["r²SCAN relaxation in a fixed cell, 9 runs (12 atoms, 224 k-points): from 9 s (1 step) to 18 s (4 steps) on 16 vCPUs (AMD EPYC), summing to 2.2 min.", "r²SCAN single point with band energies, 3 runs (12 atoms): from 14 s (48 k-points, bands at 64 k-points) to 19 s (60 k-points, bands at 70 k-points) on 4 vCPUs (AMD EPYC), summing to 48 s.", "Together these used 38 vCPU-minutes."]}}